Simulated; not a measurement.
{"series": "Decomposition of W(L)3 in the gas", "what_changes": "the ligand L", "about": "These values are gathered from the members' own records, and the series may have further members that aren't given here. A pair of members is compared in the methods that have both. The methods disagree on it if two put it in opposite orders, each by more than any stated margin, and it's otherwise too close to tell if one is within that margin. Signs are counted likewise. A percentage is null where the mean size is within the margin. Agreement between methods doesn't show that they're right.", "quantities": [{"quantity": "log10 of the forward rate per second of the first step of decomposition, or of a ceiling on it, at 300 °C", "methods_and_checks": ["Single points in Gaussian bases in the DFT code, on PBE0-D3(BJ) structures, for the single steps that a search with the learned potential OrbMol-v2 found likeliest. Saddles have transition-state theory's rates, and bonds that break without one a ceiling, from rejoining at every collision. The rates are for 10 Pa of the vapour in 100 Pa of N2, and are forward ones alone, so less is lost where the products rejoin. Surfaces, chains and routes of several steps aren't counted, and can be far faster. Against 5 measured rates of silanes' and aluminium alkyls' eliminations at high pressure, the rates were off by a mean factor of 18.1 in ωB97M-V, 19.8 in PBE0-D3(BJ) and 86.0 in r²SCAN-D4. As free-energy barriers, in ωB97M-V, 8 differences between them of over 0.2 eV (0.68 on average) were 29% off, and 100% had the right sign. So ωB97M-V missed our pass mark (tenfold, with differences under 50% off and 85% right in sign). No transition metal's rate was checked, nor the slowing at low pressure."], "members": [{"member": "WBr3", "note": "In ωB97M-V at 300 °C the fastest is WBr3 → WBr2 + Br, which has only a ceiling. It's for single molecules, with no oligomer counted. Its own record has doubts.", "ωB97M-V": -18.6, "PBE0-D3(BJ)": -19.4, "r²SCAN-D4": -20.0, "ωB97M(2)": -19.7, "CCSD(T)": -19.1}, {"member": "WCl3", "note": "In ωB97M-V at 300 °C the fastest is WCl3 → WCl2 + Cl, which has only a ceiling. It's for single molecules, with no oligomer counted. Its own record has doubts.", "ωB97M-V": -25.2, "PBE0-D3(BJ)": -25.0, "r²SCAN-D4": -25.7, "ωB97M(2)": -25.1, "CCSD(T)": -24.4}, {"member": "WF3", "note": "In ωB97M-V at 300 °C the fastest is WF3 → WF2 + F, which has only a ceiling. It's for single molecules, with no oligomer counted. Its own record has doubts.", "ωB97M-V": -32.8, "PBE0-D3(BJ)": -35.3, "r²SCAN-D4": -38.0, "ωB97M(2)": -33.0, "CCSD(T)": -33.2}, {"member": "WI3", "note": "In ωB97M-V at 300 °C the fastest is WI3 → WI2 + I, which has only a ceiling. It's for single molecules, with no oligomer counted.", "ωB97M-V": -12.0, "PBE0-D3(BJ)": -13.3, "r²SCAN-D4": -13.5, "ωB97M(2)": -13.8, "CCSD(T)": -13.3}, {"member": "WO3", "note": "In ωB97M-V at 300 °C the fastest is WO3 → WO2 + O, which has only a ceiling. It's for single molecules, with no oligomer counted. Its own record has doubts.", "ωB97M-V": -38.5, "PBE0-D3(BJ)": -39.3, "r²SCAN-D4": -41.7, "ωB97M(2)": -40.3, "CCSD(T)": -38.8}], "agreement": {"margin": 0.5, "all methods": {"on_each_member's_sign": {"agree": 5, "disagree": 0}, "on_each_pair's_order": {"agree": 10, "disagree": 0}}, "PBE0-D3(BJ) against ωB97M-V": {"on_each_member's_sign": {"agree": 5, "disagree": 0}, "on_each_pair's_order": {"agree": 10, "disagree": 0}, "mean_difference": -1.04, "mean_absolute_difference_as_percent_of_the_mean_size": 4.4, "mean_absolute_difference_in_changes_between_members_as_percent_of_their_mean_size": 8.8}, "r²SCAN-D4 against ωB97M-V": {"on_each_member's_sign": {"agree": 5, "disagree": 0}, "on_each_pair's_order": {"agree": 10, "disagree": 0}, "mean_difference": -2.36, "mean_absolute_difference_as_percent_of_the_mean_size": 9.3, "mean_absolute_difference_in_changes_between_members_as_percent_of_their_mean_size": 16.7}, "ωB97M(2) against ωB97M-V": {"on_each_member's_sign": {"agree": 5, "disagree": 0}, "on_each_pair's_order": {"agree": 10, "disagree": 0}, "mean_difference": -0.96, "mean_absolute_difference_as_percent_of_the_mean_size": 3.9, "mean_absolute_difference_in_changes_between_members_as_percent_of_their_mean_size": 8.0}, "CCSD(T) against ωB97M-V": {"on_each_member's_sign": {"agree": 5, "disagree": 0}, "on_each_pair's_order": {"agree": 10, "disagree": 0}, "mean_difference": -0.34, "mean_absolute_difference_as_percent_of_the_mean_size": 2.6, "mean_absolute_difference_in_changes_between_members_as_percent_of_their_mean_size": 6.5}}}]}